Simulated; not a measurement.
{"formula": "Hf2Zr4Ga3C3", "space_group": "C2/c", "property": "plasma frequency and Fermi velocity", "method": {"name": "r²SCAN", "program": "The DFT code and BoltzTraP2 26.3.1", "known_error": "In our tests on 28 metals, its plasma frequencies missed the measured ones by 13% in the median and were mostly too high, most of all in the magnets Fe and FeSn, at 1.7 and 2.6 times the measured."}, "notes": ["BoltzTraP2 interpolated the bands from 3128 irreducible k-points. The sums over the Fermi surface are at 300 K, without spin–orbit coupling. The plasma frequency is Drude's, unscreened. All electrons are taken to have one mean free path λ, which isn't calculated. Correlations that make electrons heavier are left out."], "structure": {"cell": {"a": 9.938, "b": 5.743, "c": 14.455, "beta": 103.24}, "sites": [["Hf", "8f", 0.0553, 0.084, 0.9137], ["Zr", "8f", 0.1136, 0.4179, 0.0909], ["Zr", "8f", 0.2191, 0.416, 0.4091], ["Ga", "4e", 0, 0.6032, 0.25], ["Ga", "8f", 0.1569, 0.0739, 0.2499], ["C", "4c", 0.25, 0.25, 0], ["C", "8f", 0.0827, 0.248, 0.5]], "relaxed_in": "r²SCAN", "starting_structure": "a calculated one from the Open Quantum Materials Database"}, "values": {"plasma_frequency_eV": 3.74, "rms_fermi_velocity_1e5_m_per_s": 5.54, "resistivity_times_mean_free_path_1e-16_ohm_m2": 20.6, "lowest_plasma_frequency_eV": 1.73, "highest_plasma_frequency_eV": 4.42, "resistivity_times_mean_free_path_along_best_axis_1e-16_ohm_m2": 15.1, "resistivity_times_mean_free_path_along_worst_axis_1e-16_ohm_m2": 71.5}, "ground_state": {"method": "r²SCAN", "program": "dft", "energy_above_hull_meV_per_atom": 55, "magnetic_order": "none"}, "notes_on_the_results": {"notes": ["The plasma frequency is 4.42 eV along a, 4.40 along b and 1.73 normal to the ab plane, with a root mean square of 3.74. On their own k-mesh, these sums have 0.29 states per eV and atom at the Fermi level.", "The resistivity times λ is 15.1 × 10⁻¹⁶ Ω m² along a, 15.2 along b and 71.5 normal to the ab plane, with a harmonic mean of 20.6."]}, "run_times": {"this_property": ["r²SCAN single point with band energies, 12 runs (24 atoms, 120 k-points): from 31 s (bands at 57 k-points) to 5.5 min (bands at 1,042 k-points) on 16 vCPUs (Intel Xeon), summing to 36 min.", "BoltzTraP2, band interpolation and Boltzmann transport, 5 runs (24 atoms, 7 bands): from 3 s (164 irreducible k-points) to 61 s (3,128 irreducible k-points) on 4 vCPUs (Intel Xeon), summing to 83 s.", "Together these used 9.8 vCPU-hours."]}}